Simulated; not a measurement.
{"material": "amorphous Ge₂₅As₇Te₆₈", "family": "selector and phase-change alloys", "design": {"base": "Te", "second": "As", "second_percent": 7, "third": "Ge", "third_percent": 25, "fourth": null, "fourth_percent": 0}, "nominal_atomic_percent": {"As": 7.0, "Ge": 25.0, "Te": 68.0}, "method": "One cell of this glass, which learned potentials quenched from the melt and DFT then relaxed. One cell's values scatter about the glass's. The melts were cooled under a load, which was chosen to bring six trial glasses near their measured densities. So fast a quench leaves more disorder than a real glass has, and the composition may really crystallise or unmix. VASP then calculated the cells in r²SCAN+rVV10 at one k-point, without spin. A cell counts as relaxed if no force is over 0.15 eV/Å. A learned potential proposes how the ions follow a strain or a field, and directions in which it slides are pinned. That can leave one cell's modulus a fifth too high. The moduli are Voigt's averages, an upper bound. Neighbours are counted within 0.4 Å of the sum of their covalent radii but not across four-membered rings, and their means are over the atoms. The mean bond length averages each kind of bond's median. The formation energy is from the elements' crystals and molecules, whose runs had their own cutoff and k-meshes, with no correction. The electrons' responses are plain r²SCAN's. The spectrum is of independent electrons on a finer mesh, with the empty bands raised by HSE06's shift. Tauc's line is fitted where α is 100,000 to 400,000 per cm. The index is at 1550 nm, from that spectrum alone. The index leaves out the defects' absorption, below the Tauc gap or under 0.25 eV in r²SCAN. A nearly gapless cell's index can be a fifth from the others'.", "check_against_measurements": {"summary": "Against measurements on chalcogenide films and glasses, this method's mean error, and its root-mean-square error in a change, were: density 3% low and 4% (32 cases, and 1 with no value); Young's modulus 14% low and 20% (32 cases); index 7% high and 11% (18 cases); dielectric constant κ 4% high and 24% (8 cases, and 2 with no value); Tauc gap 22% low and 29% (27 cases). Over amorphous materials of all sorts, they were 1% high and 2% for 50 bond lengths, and 1% high and 13% for 53 coordination numbers. Between like materials the Tauc gap did no better than predicting no change. There were too few cases to judge dielectric constant κ. No formation energy or thermal conductivity was compared.", "properties": {"density": {"bar": "met", "least_change_taken_as_resolved": "10%"}, "Young's modulus": {"bar": "missed, with an error in a change of 20%, against a bar of 13% and 44% for predicting no change", "least_change_taken_as_resolved": "22%"}, "refractive index": {"bar": "missed, with an error in a change of 11%, against a bar of 3.5% and 22% for predicting no change", "least_change_taken_as_resolved": "13%"}, "mean bond length": {"bar": "missed, with an error in a change of 2.7% among films, against a bar of 2% and 22% for predicting no change", "least_change_taken_as_resolved": "4%"}, "mean coordination number": {"bar": "missed, with an error in a change of 13% (15% among films), against a bar of 10% and 69% for predicting no change", "least_change_taken_as_resolved": "17%"}}, "failed": {"Tauc gap, between like materials": "an error in a change of 29%, against a bar of 9% and 24% for predicting no change"}}, "atoms_in_the_cell": {"As": 8, "Ge": 25, "Te": 69}, "density_g_per_cm3": 5.459, "youngs_modulus_gpa": 20.772, "mean_coordination": 2.608, "mean_bond_length_angstrom": 2.685, "formation_energy_ev_per_atom": 0.071, "bulk_modulus_gpa": 16.944, "shear_modulus_gpa": 8.016, "failures": [], "structure_from_the_learned_potential": {"cubic_cell_side_angstrom": 14.867, "positions_angstrom": {"As": [[5.577, 6.897, 13.208], [4.046, 8.316, 5.008], [8.596, 13.651, 13.649], [10.832, 10.503, 12.193], [14.517, 6.349, 10.427], [10.896, 10.822, 4.92], [12.598, 3.022, 14.824], [10.963, 14.332, 13.054]], "Ge": [[9.29, 5.426, 12.343], [8.09, 4.993, 5.21], [5.299, 11.715, 13.863], [0.031, 10.472, 3.848], [6.976, 5.824, 9.468], [10.175, 6.028, 1.89], [14.128, 1.148, 5.475], [12.08, 14.049, 2.936], [9.436, 8.388, 7.343], [3.004, 2.411, 0.163], [12.463, 7.179, 13.677], [0.347, 1.097, 2.78], [1.911, 8.837, 6.161], [12.267, 12.298, 1.188], [14.182, 3.378, 8.208], [6.435, 4.858, 1.011], [3.726, 12.091, 3.479], [7.453, 12.853, 2.394], [0.205, 0.079, 0.411], [7.117, 1.464, 9.961], [3.687, 13.714, 10.382], [5.608, 13.192, 11.889], [6.877, 10.261, 4.979], [4.648, 2.606, 3.635], [2.242, 8.915, 10.175]], "Te": [[1.763, 10.705, 1.668], [10.171, 11.447, 14.659], [12.823, 5.127, 12.056], [14.192, 7.012, 0.748], [10.908, 0.384, 8.271], [3.222, 10.202, 13.558], [8.062, 7.642, 11.001], [14.094, 13.424, 4.49], [9.928, 7.365, 14.453], [0.987, 4.134, 9.99], [7.648, 11.93, 10.895], [8.573, 3.696, 9.765], [1.218, 3.415, 1.764], [7.333, 10.173, 13.307], [2.991, 6.094, 4.182], [6.811, 4.56, 13.051], [8.836, 14.812, 1.206], [10.977, 1.463, 5.679], [12.286, 1.794, 2.419], [13.938, 1.417, 13.327], [6.987, 1.471, 4.29], [0.129, 7.862, 4.504], [4.793, 13.71, 8.01], [2.882, 4.108, 13.095], [2.982, 0.122, 3.451], [6.732, 7.862, 0.501], [1.285, 12.877, 10.961], [8.893, 3.799, 2.118], [2.952, 7.344, 8.201], [11.321, 7.788, 5.578], [8.251, 14.426, 8.493], [4.42, 10.954, 7.547], [0.509, 10.751, 9.443], [7.201, 6.96, 7.054], [3.15, 1.361, 10.811], [7.358, 2.739, 6.685], [4.445, 9.967, 10.968], [8.416, 10.425, 2.686], [11.696, 12.732, 11.086], [6.66, 0.682, 12.53], [5.149, 13.148, 1.128], [14.241, 0.812, 8.295], [1.387, 7.379, 12.133], [13.214, 9.387, 12.492], [10.052, 2.746, 13.961], [10.714, 8.287, 9.61], [14.748, 4.194, 5.766], [3.711, 6.045, 0.036], [6.284, 12.899, 4.806], [13.031, 11.246, 6.549], [4.5, 5.559, 10.091], [10.126, 13.416, 4.523], [11.256, 4.314, 5.994], [9.033, 7.499, 3.722], [5.455, 2.197, 1.063], [4.871, 2.013, 8.658], [11.931, 4.582, 8.722], [4.168, 9.403, 2.65], [2.112, 11.482, 5.903], [10.701, 1.545, 11.472], [1.994, 0.597, 6.027], [2.549, 0.002, 14.123], [13.058, 8.641, 7.868], [14.494, 12.418, 14.73], [2.533, 3.362, 6.127], [12.681, 5.533, 2.559], [5.709, 5.285, 3.768], [12.472, 10.104, 2.597], [8.74, 10.865, 6.963]]}}, "structure_relaxed_by_dft": {"cubic_cell_side_angstrom": 15.056, "positions_angstrom": {"As": [[5.722, 6.995, 13.413], [4.256, 8.425, 4.871], [8.606, 13.84, 13.782], [11.067, 10.755, 12.424], [14.712, 6.374, 10.517], [10.949, 11.029, 4.953], [12.616, 2.956, 0.201], [11.003, 14.57, 13.3]], "Ge": [[9.407, 5.576, 12.53], [8.112, 5.078, 5.491], [5.381, 11.808, 13.919], [0.108, 10.607, 3.845], [6.976, 5.923, 9.646], [10.281, 6.239, 1.897], [14.356, 1.11, 5.619], [12.226, 14.221, 2.974], [9.532, 8.51, 7.447], [3.055, 2.483, 0.201], [12.627, 7.367, 13.783], [0.43, 1.088, 2.916], [2.105, 8.894, 6.052], [12.464, 12.492, 1.19], [14.392, 3.333, 8.356], [6.513, 5.002, 1.094], [3.748, 12.151, 3.311], [7.528, 12.933, 2.299], [0.204, 0.108, 0.524], [7.275, 1.483, 10.148], [3.674, 13.876, 10.493], [5.648, 13.286, 11.927], [6.961, 10.414, 4.965], [4.797, 2.505, 3.71], [2.243, 9.014, 10.167]], "Te": [[1.664, 10.803, 1.535], [10.355, 11.628, 14.863], [13.084, 5.253, 12.244], [14.281, 7.352, 0.748], [11.098, 0.27, 8.491], [3.295, 10.296, 13.606], [8.191, 7.712, 11.125], [14.208, 13.606, 4.578], [10.063, 7.56, 14.574], [0.952, 4.099, 10.19], [7.826, 12.113, 11.064], [8.604, 3.79, 9.872], [1.364, 3.408, 1.939], [7.463, 10.281, 13.4], [3.139, 6.133, 4.347], [6.979, 4.649, 13.342], [8.87, 14.978, 1.155], [11.169, 1.449, 5.971], [12.402, 1.807, 2.621], [13.942, 1.388, 13.695], [7.287, 1.517, 4.239], [0.199, 8.0, 4.487], [4.796, 13.85, 8.121], [2.923, 4.173, 13.298], [2.987, 0.02, 3.355], [6.901, 8.04, 0.5], [1.283, 12.958, 11.074], [9.019, 3.984, 2.254], [2.83, 7.397, 8.169], [11.342, 7.842, 5.63], [8.413, 14.623, 8.709], [4.455, 11.128, 7.563], [0.577, 10.907, 9.402], [7.218, 7.13, 7.246], [3.33, 1.365, 11.031], [7.505, 2.668, 6.743], [4.464, 10.082, 10.986], [8.499, 10.494, 2.676], [11.884, 13.009, 11.336], [6.723, 0.615, 12.677], [5.209, 13.244, 1.006], [14.53, 0.735, 8.373], [1.427, 7.477, 12.164], [13.44, 9.599, 12.616], [10.075, 2.805, 14.334], [10.915, 8.399, 9.672], [15.034, 4.244, 5.96], [3.793, 6.151, 15.035], [6.316, 13.069, 4.673], [13.085, 11.392, 6.613], [4.553, 5.714, 10.348], [10.175, 13.553, 4.443], [11.335, 4.271, 6.202], [9.015, 7.581, 3.815], [5.528, 2.289, 1.087], [5.009, 2.006, 8.864], [12.107, 4.514, 8.859], [4.099, 9.427, 2.466], [2.128, 11.56, 5.867], [10.705, 1.657, 11.822], [2.132, 0.518, 5.985], [2.516, 0.075, 14.347], [13.155, 8.795, 7.887], [14.713, 12.624, 14.93], [2.563, 3.348, 6.251], [12.816, 5.815, 2.523], [5.758, 5.19, 3.942], [12.65, 10.355, 2.714], [8.812, 10.993, 6.994]]}}, "run_times": ["melt and quench on a learned NEP in LAMMPS, and an anneal on PET-MAD-S 1.6, 6 runs (98 to 102 atoms): 594 to 628 s each on 4 vCPUs (Intel Xeon).", "r²SCAN+rVV10 relaxation in VASP, 6 runs (98 to 102 atoms): 502 to 1,237 s each on 16 vCPUs (AMD EPYC).", "r²SCAN response to a field in VASP, 4 runs (98 to 102 atoms): 1,843 to 3,996 s each on 16 vCPUs (AMD EPYC).", "r²SCAN+rVV10 force constants in VASP, 4 runs (98 to 102 atoms): 460 to 836 s each on 16 vCPUs (AMD EPYC, Intel Xeon).", "r²SCAN+rVV10 elastic constants in VASP, 6 runs (98 to 102 atoms): 664 to 1,379 s each on 16 vCPUs (AMD EPYC, Intel Xeon).", "HSE06 levels in VASP, 4 runs (98 to 102 atoms): 132 to 200 s each on 16 vCPUs (AMD EPYC).", "r²SCAN optical spectrum in VASP, 4 runs (98 to 102 atoms): 407 to 744 s each on 16 vCPUs (AMD EPYC, Intel Xeon)."]}